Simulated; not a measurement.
{"formula": "CaCuO2", "space_group": "P2_1/m", "property": "magnetic ordering temperature, exchange couplings and magnons", "method": {"name": "r²SCAN linear response, with a classical Monte Carlo", "program": "The DFT code and UppASD 6.0.2"}, "notes": ["These values belong to the calculated collinear order, which may well not be the real one, and another order would have others.", "The spins are turned slightly, with all the electrons free to relax, and the energy is mapped on E = −Σ J e·e over pairs of unit vectors, so a positive J favours parallel spins.", "The response leaves out the U with which the crystal was relaxed.", "The model leaves out anisotropy, which can hold a collinear order against a small gain.", "The Curie–Weiss temperature is much rougher than an ordering temperature, and can have the wrong sign where couplings compete.", "A coupling's neighbours are the number of such pairs that an atom of its first site has, on average.", "With the same couplings, quantum spins S would have mean-field and Curie–Weiss temperatures (S + 1)/S times as large as these classical ones.", "The remaining notes are on the crystal's structure and ground state.", "In our tests on ten oxides and oxychlorides of divalent Cu, the gap in r²SCAN with a U missed measured ones by 0.4 eV on average, and was from 1.0 too narrow to 0.4 too wide.", "r²SCAN+U can choose the wrong magnetic order, or give one to a crystal that really has none."], "caution": "Some of these results are doubtful; see the notes after them.", "values": {"neel_temperature_K": null, "mean_field_temperature_K": 294, "curie_weiss_temperature_K": -237, "model_keeps_the_order": false, "magnon_bandwidth_meV": null, "mean_spins_with_what_they_induce_μB": {"Cu": 0.78}, "chief_couplings": [{"pair": "Cu–Cu", "distance_Å": 3.01, "neighbours": 1, "spins": "parallel", "J_meV": 4.6}, {"pair": "Cu–Cu", "distance_Å": 3.01, "neighbours": 1, "spins": "opposed", "J_meV": 2.0}, {"pair": "Cu–Cu", "distance_Å": 3.44, "neighbours": 2, "spins": "parallel", "J_meV": 0.31}, {"pair": "Cu–Cu", "distance_Å": 3.62, "neighbours": 2, "spins": "half opposed", "J_meV": 0.5}, {"pair": "Cu–Cu", "distance_Å": 4.44, "neighbours": 2, "spins": "opposed", "J_meV": -35.7}, {"pair": "Cu–Cu", "distance_Å": 6.97, "neighbours": 1, "spins": "opposed", "J_meV": -1.6}, {"pair": "Cu–Cu", "distance_Å": 6.97, "neighbours": 1, "spins": "parallel", "J_meV": -0.9}, {"pair": "Cu–Cu", "distance_Å": 8.88, "neighbours": 2, "spins": "parallel", "J_meV": 2.3}, {"pair": "Cu–Cu", "distance_Å": 9.5, "neighbours": 4, "spins": "parallel", "J_meV": 0.05}]}, "structure": {"cell": {"a": 3.441, "b": 4.442, "c": 6.608, "beta": 103.06}, "sites": [["Ca", "2e", 0.2444, 0.25, 0.3591], ["Cu", "2e", 0.2781, 0.25, 0.869], ["O", "2e", 0.6642, 0.25, 0.1185], ["O", "2e", 0.8592, 0.25, 0.6265]], "relaxed_in": "r²SCAN+U (U = 3 eV on Cu)", "starting_structure": "a calculated one from the Open Quantum Materials Database"}, "ground_state": {"method": "r²SCAN+U", "program": "dft", "energy_above_hull_meV_per_atom": 83, "magnetic_order": "antiferromagnetic"}, "notes_on_the_results": {"notes": ["In this calculation it is an insulator.", "All of one atom's couplings add up to: Cu +79.7 meV. In such a sum each counts as positive where it favours this order. The model fades them out between 7 and 14 Å, and each sum is of the faded ones, though the chief couplings are given whole. Pairs that the crystal's symmetry relates have different couplings in this order, which no Heisenberg model on a rigid lattice would give. One cause may be that the order strains the cell, so that the pairs' lengths differ from those listed by up to 0.06 Å. The couplings are therefore averaged for all but the magnons, and then add up to: Cu +76.1 meV. In the model, parallel spins lie 69 meV per spin above this order, with the structure held.", "Cooling periodic samples in UppASD finds nothing that counts as another order, but minimising the model's energy in our own scripts finds a coplanar state, such as a spiral, 0.17 meV per spin below this order. That gain is 0.4% of that state's energy. In that state the Cu–Cu pairs at 3.01 Å that are opposed in this order have a mean cosine of +0.04, and the Cu–Cu pairs at 3.01 Å that are parallel in this order have a mean cosine of +0.04.", "In a classical Monte Carlo (UppASD) a sample that wasn't shaped for the lower state orders at 44 K, against 294 K in mean field. Since that state isn't the collinear order that was calculated, only the mean-field figure, which is nearly the same for both, is given as a value. Its couplings of over a twentieth of the strongest join the spins only into chains. The Monte Carlo's figure then rests on what little holds the order together, and on the shape of the sample that was simulated, so it isn't given as a value. Whether and where the real crystal orders would also depend on quantum fluctuations and on the anisotropy, which is left out.", "The response is on a k-mesh of 144 points, with a smearing of 0.05 eV.", "On Cu, r²SCAN's magnons are probably too high, as Sr₂CuO₂Cl₂'s are by nearly half.", "The remaining notes are on the crystal's structure and ground state.", "Another structure of this formula, one from the Materials Project in space group P4/mmm, lies 71 meV per atom below the crystal.", "In its magnetic order, a distortion strains the crystal by up to 0.2% and shifts atoms by up to 0.03 Å, which is averaged out in the structure that is given."]}, "run_times": {"this_property": ["r²SCAN single point (16 atoms, 84 k-points, spin-polarised, light settings): 24 s on 16 vCPUs (AMD EPYC).", "r²SCAN single point with exchange couplings (16 atoms, 144 k-points, spin-polarised): 4.4 min on 16 vCPUs (Intel Xeon).", "UppASD, classical Heisenberg Monte Carlo temperature scan with the model's ground state and spin waves (4 spins and 472 couplings per cell, supercells of some thousands of spins): 3.4 min on 2 vCPUs (AMD EPYC).", "Together these used 84 vCPU-minutes."]}}